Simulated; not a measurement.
{"material": "amorphous Si₈₅Mg₁₅ oxynitride with 9% N", "family": "silicate glasses and oxynitrides", "design": {"base": "Si", "second": "Mg", "second_percent": 15, "third": null, "third_percent": 0, "fourth": null, "fourth_percent": 0, "nitrogen": 9}, "nominal_atomic_percent": {"Mg": 5.41, "N": 5.75, "O": 58.15, "Si": 30.68}, "method": "The learned potential PET-MAD-S 1.6 cooled 6 melts of about 102 atoms (starting temperature 3700 to 4400 K) at 81 to 97 K/ps, with its pressure corrected to DFT's, to 45% of their starting temperature, and then to 300 K in a few ps. r²SCAN+rVV10 then relaxed each glass's atoms and volume at 0 K. Springs kept the hot anions from pairing. So fast a quench leaves more disorder than a real glass has, and the composition may really crystallise or unmix. VASP then calculated the cells in r²SCAN+rVV10 at one k-point, without spin. A cell counts as relaxed if no force is over 0.15 eV/Å. A learned potential proposes how the ions follow a strain or a field, and directions in which it slides are pinned. That can leave one cell's modulus a fifth too high. The moduli are Voigt's averages, an upper bound. Neighbours are counted within 1.32 times the cation's usual distance to its three nearest anions, and their means are over the cations. The mean bond length averages each kind of bond's median. The formation energy is from the elements' crystals and molecules, whose runs had their own cutoff and k-meshes, with no correction. The electrons' responses are plain r²SCAN's. The spectrum is of independent electrons on a finer mesh, with the empty bands raised by HSE06's shift. Tauc's line is fitted where α is 30,000 to 200,000 per cm, and no gap is given where it ends well below the cells' lowest transitions. The index is at 633 nm, from ε∞ in a finite field, with that spectrum's dispersion.", "check_against_measurements": {"summary": "Against measurements on dense films and bulk glasses of oxides and oxynitrides, this method's mean error, and its root-mean-square error in a change, were: density 1% low and 5% (45 cases); Young's modulus 18% low and 21% (29 cases); index 1% high and 3% (34 cases); dielectric constant κ 3% low and 37% (76 cases); Tauc gap 13% low and 23% (31 cases, and 1 with no value). Over amorphous materials of all sorts, they were 1% high and 2% for 50 bond lengths, and 1% high and 13% for 53 coordination numbers. No formation energy or thermal conductivity was compared.", "properties": {"density": {"bar": "met", "least_change_taken_as_resolved": "12%"}, "Young's modulus": {"bar": "missed, with an error in a change of 21% (23% among films), against a bar of 11% and 64% for predicting no change", "least_change_taken_as_resolved": "26%"}, "refractive index": {"bar": "missed, with an error in a change of 4.1% among films, against a bar of 3.5% and 19% for predicting no change", "least_change_taken_as_resolved": "7%"}, "dielectric constant κ": {"bar": "missed, with an error in a change of 37% (45% among films), against a bar of 15% and 90% for predicting no change", "least_change_taken_as_resolved": "57%"}, "Tauc gap": {"bar": "missed, with an error in a change of 23%, against a bar of 9% and 39% for predicting no change", "least_change_taken_as_resolved": "26%"}, "mean bond length": {"bar": "missed, with an error in a change of 2.7% among films, against a bar of 2% and 22% for predicting no change", "least_change_taken_as_resolved": "4%"}, "mean coordination number": {"bar": "missed, with an error in a change of 13% (15% among films), against a bar of 10% and 69% for predicting no change", "least_change_taken_as_resolved": "17%"}}}, "density_g_per_cm3": {"mean": 2.471, "standard_error": 0.029, "cells": 6}, "youngs_modulus_gpa": {"mean": 85.346, "standard_error": 4.217, "cells": 6}, "refractive_index": {"mean": 1.556, "standard_error": 0.005, "cells": 4}, "static_dielectric_constant": {"mean": 5.181, "standard_error": 0.059, "cells": 4}, "tauc_gap_ev": {"mean": 6.327, "standard_error": 0.024, "cells": 4}, "mean_coordination": {"mean": 4.059, "standard_error": 0.02, "cells": 6}, "mean_bond_length_angstrom": {"mean": 1.698, "standard_error": 0.004, "cells": 6}, "formation_energy_ev_per_atom": {"mean": -2.753, "standard_error": 0.006, "cells": 6}, "reuss_lower_bound_on_youngs_modulus_gpa": 77.698, "neighbours": {"Mg": {"N": {"number": 0.636, "median_distance_angstrom": 2.07}, "O": {"number": 3.667, "median_distance_angstrom": 2.022}}, "N": {"Mg": {"number": 0.583, "median_distance_angstrom": 2.07}, "Si": {"number": 2.5, "median_distance_angstrom": 1.717}}, "O": {"Mg": {"number": 0.343, "median_distance_angstrom": 2.022}, "Si": {"number": 1.873, "median_distance_angstrom": 1.624}}, "Si": {"N": {"number": 0.481, "median_distance_angstrom": 1.717}, "O": {"number": 3.535, "median_distance_angstrom": 1.624}}}, "spectrum": {"note": "Near and below the gap it includes the defect states that so fast a quench leaves.", "photon_energy_ev": [5.3, 5.8, 6.3, 6.8, 7.3, 7.8, 8.3, 8.8, 9.3], "epsilon_2": [0.006, 0.02, 0.047, 0.089, 0.169, 0.308, 0.491, 0.748, 1.062]}, "notes_on_the_results": {"remarks": ["HSE06's highest filled and lowest empty levels at Γ, which may be a defect's, lie 4.91, 5.23, 5.50, 5.18 eV apart in the cells. It puts the six levels on each side of the gap 1.04 eV further apart, on average, than r²SCAN does.", "Tauc's line is fitted to the cells' mean r²SCAN spectrum of independent electrons, raised by that much, where α is 30,000 to 200,000 cm⁻¹. α first reaches 10,000 cm⁻¹ at 6.40 eV and 100,000 cm⁻¹ at 8.15 eV.", "The cells' own indices are 1.561, 1.554, 1.564, 1.543, and those cells' mean density is 2.479 g/cm³."]}, "run_times": ["melt and quench on the learned potential PET-MAD-S 1.6 (with VASP's single points, to correct its pressure), 6 runs (100 to 103 atoms): 6,845 to 7,986 s each on 4 vCPUs (AMD EPYC).", "r²SCAN+rVV10 relaxation in VASP, 6 runs (100 to 103 atoms): 345 to 560 s each on 16 vCPUs (AMD EPYC, Intel Xeon).", "r²SCAN response to a field in VASP, 4 runs (100 to 102 atoms): 684 to 1,653 s each on 16 vCPUs (AMD EPYC, Intel Xeon).", "r²SCAN response to a field in VASP (again, by damped steps, as the Born charges had missed their sum rule), 2 runs (100 to 102 atoms): 1,769 to 2,716 s each on 16 vCPUs (AMD EPYC).", "r²SCAN+rVV10 force constants in VASP, 4 runs (100 to 102 atoms): 517 to 997 s each on 16 vCPUs (AMD EPYC, Intel Xeon).", "r²SCAN+rVV10 elastic constants in VASP, 6 runs (100 to 103 atoms): 664 to 1,055 s each on 16 vCPUs (AMD EPYC, Intel Xeon).", "HSE06 levels in VASP, 4 runs (100 to 102 atoms): 113 to 220 s each on 16 vCPUs (AMD EPYC).", "r²SCAN optical spectrum in VASP, 4 runs (100 to 102 atoms): 343 to 937 s each on 16 vCPUs (Intel Xeon)."]}